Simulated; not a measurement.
{"material": "amorphous Sn₆₈Zn₃₂ oxide", "nominal_atomic_percent": {"O": 62.69, "Sn": 25.37, "Zn": 11.94}, "how_its_cells_were_made": "The learned potential PET-MAD-S 1.6 cooled 6 melts of about 100 atoms (starting temperature 3300 to 3600 K) at 76 to 220 K/ps, with its pressure corrected to DFT's, to 45% of their starting temperature, and then to 300 K in a few ps. VASP, in r²SCAN+rVV10 without spin, then relaxed each glass's atoms and volume at 0 K. Springs kept the hot anions from pairing. So fast a quench leaves more disorder than a real glass has, and the composition may really crystallise or unmix.", "cell": "Number 3 of 6. One cell's values scatter about the glass's.", "atoms_in_the_cell": {"O": 62, "Sn": 25, "Zn": 12}, "structure": {"method": "A learned potential's quench, last relaxed in r²SCAN+rVV10 by our DFT code.", "cubic_cell_side_angstrom": 10.824, "positions_angstrom": {"O": [[0.38, 3.71, 7.09], [6.53, 9.47, 2.88], [4.6, 10.09, 4.98], [1.13, 9.91, 4.53], [8.94, 2.52, 3.77], [6.55, 0.38, 6.84], [6.35, 3.01, 8.54], [7.93, 7.61, 1.91], [4.39, 10.0, 8.3], [10.62, 0.66, 6.81], [1.54, 10.59, 1.36], [6.16, 5.47, 7.17], [5.68, 4.08, 4.24], [4.66, 2.49, 6.47], [6.66, 1.35, 3.88], [9.18, 10.74, 1.62], [10.04, 7.92, 3.67], [4.96, 6.95, 4.38], [0.88, 1.45, 3.4], [4.29, 7.23, 9.12], [8.07, 4.91, 2.63], [9.48, 8.25, 9.44], [1.24, 6.35, 6.09], [4.25, 0.05, 1.62], [1.42, 7.02, 9.03], [6.77, 6.81, 10.17], [10.07, 2.34, 0.69], [2.91, 9.47, 10.23], [10.8, 10.58, 9.73], [7.5, 7.05, 4.48], [8.46, 10.48, 8.64], [9.5, 5.09, 5.41], [3.07, 4.92, 3.54], [9.76, 8.4, 6.51], [1.29, 9.14, 7.34], [4.52, 1.66, 10.15], [2.93, 4.35, 8.42], [3.81, 1.66, 3.69], [1.83, 2.88, 5.21], [9.44, 2.24, 9.02], [5.83, 5.83, 1.64], [8.27, 2.52, 6.48], [1.82, 1.9, 9.48], [7.78, 4.05, 10.75], [3.79, 4.92, 6.09], [4.8, 4.41, 10.13], [3.08, 5.45, 0.87], [3.67, 7.79, 6.67], [9.75, 5.75, 0.49], [5.82, 3.0, 1.71], [7.3, 1.23, 10.27], [2.81, 2.95, 1.35], [2.64, 0.68, 6.74], [4.33, 7.95, 1.47], [8.56, 10.1, 4.67], [9.7, 5.19, 8.58], [6.33, 9.47, 10.58], [2.03, 7.46, 3.82], [0.18, 5.16, 3.22], [6.95, 8.29, 7.43], [1.12, 7.53, 1.17], [0.93, 4.43, 10.05]], "Sn": [[7.63, 1.51, 8.05], [8.65, 9.3, 2.87], [7.15, 3.17, 3.23], [1.25, 0.86, 5.37], [9.26, 0.74, 10.55], [2.83, 8.45, 8.4], [7.51, 8.55, 9.29], [3.18, 6.56, 5.17], [7.8, 5.87, 0.8], [9.79, 3.96, 10.23], [2.72, 3.5, 10.25], [9.22, 6.08, 3.77], [10.28, 9.68, 7.99], [4.68, 6.47, 0.04], [2.49, 1.22, 2.23], [3.74, 3.33, 4.86], [4.71, 10.51, 10.31], [0.97, 5.33, 8.08], [4.57, 0.36, 6.66], [6.13, 2.86, 10.56], [0.57, 8.23, 5.32], [5.91, 7.58, 2.78], [4.84, 4.1, 7.74], [1.71, 6.04, 2.32], [5.26, 0.13, 3.37]], "Zn": [[0.53, 2.02, 8.06], [1.7, 0.24, 10.31], [10.05, 1.68, 2.51], [6.28, 5.68, 5.25], [2.5, 8.87, 1.34], [8.24, 1.12, 5.13], [9.12, 4.14, 7.04], [4.34, 4.28, 2.11], [5.38, 7.24, 7.44], [7.93, 8.6, 5.82], [0.44, 4.22, 5.07], [10.8, 7.19, 10.44]]}}, "density": {"method": "The volume that VASP's r²SCAN+rVV10 gave after the learned potential's quench.", "known_error": "It was 4% from the measured density (root mean square) in 45 oxide glasses and dense films.", "g_per_cm3": 6.21}, "thermal_conductivity": {"method": "Calculated by the harmonic theory of Allen and Feldman, in r²SCAN+rVV10 without spin, by our plane-wave PAW DFT code. That relaxed the cell's atoms again at its volume, to 0.003 eV/Å, and found its force constants by perturbation theory, at 500 eV and Γ. They were interpolated to 4×4×4 wavevectors, with the long-ranged forces of the Born charges. A mode's diffusivity sums its couplings to the others by the heat flux, and we gave that sum's delta function a Gaussian's standard deviation of 1 meV, which is four spacings of the lower half of the modes. The modes have Bose–Einstein statistics, and the structure is frozen at every temperature. Anharmonicity, the long free paths of sound waves, any electrons' heat and a film's interfaces are left out.", "known_error": "It usually reads low, and it failed its check on films. For about 55 bulk oxide glasses at room temperature, it gave a median 0.8 of the measured value, and 0.65 to 1.1 for eight in ten. About a quarter of those were measured as diffusivities, which we multiplied by our own heat capacities. For 19 oxide and nitride films the median was 0.8 too, but that range was 0.5 to 1.6, and it predicted the changes between one laboratory's films no better than assuming none. In–Zn and In–Ga–Zn oxides read 0.45 to 0.75, and no oxide of Hf or Zr could be checked. Other temperatures are nearly unchecked, and the cold values can be much lower still, as Si₃N₄'s was at 100 K.", "at_300_k_w_per_m_k": 0.776, "along_x_y_and_z_at_300_k_w_per_m_k": [0.758, 0.781, 0.79], "by_temperature_w_per_m_k": {"100 K": 0.446, "150 K": 0.581, "200 K": 0.671, "250 K": 0.733, "300 K": 0.776, "400 K": 0.829, "500 K": 0.858, "600 K": 0.876}}, "dielectric_response": {"method": "Perturbation theory in r²SCAN+rVV10 by our DFT code, on a shifted 2×2×2 mesh, with the ions' part from the harmonic modes at Γ. One soft mode can dominate that part in a cell.", "known_error": "These weren't themselves checked against measurements. In 356 oxide cells both constants were a median 2% above those of a method in VASP, whose static constant erred by about 25% against measured oxides. That one was 1.6 to 1.8 times too high for five of nine films with much La or Zr, and only 0.4 to 0.6 of the four highest measured constants, those of Nb₂O₅, SrTa₂O₆, LaLuO₃ and a bismuth borate.", "electronic_dielectric_constant": 4.32, "static_dielectric_constant": 13.7, "mean_born_charges_e": {"O": -2.04, "Sn": 4.01, "Zn": 2.2}}, "notes_on_the_results": {"remarks": ["1 of the 6 melts showed Bragg peaks at first, and ended amorphous only when cooled again, faster."]}, "run_times": ["r²SCAN+rVV10 relaxation, perturbation theory with a field and Allen–Feldman sums in our DFT code (99 atoms): 684 s on 16 vCPUs (AMD EPYC)."]}